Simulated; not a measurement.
{"formula": "Sr3H5At", "space_group": "Cmcm", "property": "refractive index and optical absorption", "method": {"name": "r²SCAN by independent particles, moved to HSE06's gap, without excitons, local fields, phonons or spin–orbit coupling", "program": "dft", "known_error": "In our tests on 54 crystals with direct gaps over 1.2 eV, it missed the refractive index measured below the gap by 3% on average, while Abbe numbers were about a quarter too high, and absorption near the edge was often only half the measured."}, "notes": ["If p, d or f levels of At form a band edge, spin–orbit coupling mixes them, which can brighten a weak or forbidden transition, though not one that parity forbids, and can shrink the spread between polarisations.", "The onsets rest on HSE06's gap, which is too narrow in such halides, and leave out excitons, which lower a real edge and so take back part of that error. In our tests on five, that gap lay from 1.5 eV under the measured edge of absorption to 0.3 above it.", "The remaining notes are on the crystal's structure and ground state.", "Nearly all the compounds of At from which the hull is built are copies of like elements' compounds, so a missing competing phase is likelier than usual.", "Spin–orbit coupling, left out unless a result names it, is strong in At. In our r²SCAN tests it raised four astatides' formation energies by 0.2 eV per At atom, lowered KAtF₄'s by as much, and narrowed the astatides' gaps by up to 0.9 eV.", "The gap in r²SCAN is typically 20 to 30% too narrow, by our tests."], "values": {"refractive_index_at_long_wavelengths": 2.06, "electronic_permittivity": 4.22, "refractive_index_at_589_nm": 2.14, "refractive_index_at_589_nm_by_polarisation": {"along a": 2.12, "along b": 2.14, "along c": 2.15}, "birefringence_at_long_wavelengths": 0.021, "birefringence_at_589_nm": 0.032, "abbe_number": 17, "onset_of_direct_absorption_at_1_per_μm_eV": 3.84, "onset_above_band_gap_eV": 0.62, "onset_of_direct_absorption_at_10_per_μm_eV": 4.18, "direct_absorption_at_589_nm_per_μm": 0, "efficiency_of_an_ideal_solar_cell_0.5_μm_thick_by_direct_absorption_percent": 0.2}, "structure": {"cell": {"a": 4.114, "b": 13.344, "c": 12.208}, "sites": [["Sr", "4c", 0, 0.0851, 0.25], ["Sr", "8f", 0, 0.3756, 0.0295], ["H", "4a", 0, 0, 0], ["H", "8f", 0, 0.1919, 0.0638], ["H", "8f", 0, 0.4621, 0.6436], ["At", "4c", 0, 0.8154, 0.25]], "relaxed_in": "r²SCAN", "starting_structure": "a guess, made by putting other elements into another crystal's structure, with its cell estimated from like compounds, by learned potentials and a fit to DFT's volumes"}, "ground_state": {"method": "r²SCAN", "program": "dft", "energy_above_hull_meV_per_atom": 23, "magnetic_order": "none"}, "notes_on_the_results": {"notes": ["Every transition is moved up by 0.34 eV, which makes the least direct gap 3.66 eV, as in HSE06. The band gap in HSE06 is 3.22 eV, and without phonons nothing is absorbed between the two.", "The transition across r²SCAN's least direct gap, at Γ, is weak: its Kane energy 2|p|²/m is 0.48 eV, as a mean over polarisations (0.00 along a, 0.00 along b and 1.4 along c). The first transition at that point whose mean Kane energy is 1 eV or more lies 0.39 eV higher.", "Some polarisation reaches 1 per μm at 3.78 eV, and at 4.21 eV all of them do, a spread of 0.43 eV. By axis, it is first reached at 4.21 eV along a, 4.02 eV along b and 3.78 eV along c.", "Up to 11 eV, the mean ε₂, smoothed by 0.1 eV, has a peak of 8.1 at 5.9 eV."]}, "run_times": {"this_property": ["HSE06 single point with band energies (18 atoms, 48 k-points, bands at 1 k-point): 33 s on 16 vCPUs (Intel Xeon).", "r²SCAN single point with independent-particle optics, 2 runs (18 atoms, 81 k-points): 40 s (1 k-point for the optics, 62 empty bands) and 13 min (96 empty bands, k·p interpolation between the k-points) on 4 vCPUs (Intel Xeon).", "Together these used 64 vCPU-minutes."]}}